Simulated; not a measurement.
{"formula": "BaLaInO4", "space_group": "Pca2_1", "property": "Bader charges", "method": {"name": "r²SCAN, with Bader's analysis of the density", "program": "our DFT code", "known_error": "In our tests on over 100 crystals, our DFT code's and VASP's mean charges of an element differed by 0.01 e in the median, and by about 0.3 e at most, in perchlorates, where our DFT code's match a calculation with all the electrons."}, "notes": ["A Bader charge is not an oxidation state: in a salt it's usually smaller, and in an alloy it also counts how the atoms share the space.", "Our own script averages the atoms' charges, and gives any maximum of the density on a bond between two like atoms of a non-metal or metalloid to those atoms.", "The remaining notes are on the crystal's structure and ground state.", "The gap in r²SCAN is typically 20 to 30% too narrow, by our tests."], "structure": {"cell": {"a": 13.064, "b": 5.972, "c": 5.887}, "sites": [["Ba", "4a", 0.1461, 0.2316, 0], ["La", "4a", 0.1442, 0.6944, 0.4846], ["In", "4a", -0.0015, 0.2435, 0.4948], ["O", "4a", 0.0128, 0.4742, 0.7697], ["O", "4a", 0.0305, 0.9531, 0.6971], ["O", "4a", 0.164, 0.3048, 0.4589], ["O", "4a", 0.1759, 0.7519, 0.0818]], "relaxed_in": "r²SCAN", "starting_structure": "a calculated one from the Materials Project"}, "values": {"mean_charges_e": {"Ba": 1.54, "La": 2.09, "In": 1.91, "O": -1.38}, "mean_basin_volumes_Å3": {"Ba": 23.6, "La": 20.1, "In": 11.4, "O": 14.9}}, "ground_state": {"method": "r²SCAN", "program": "our DFT code", "energy_above_hull_meV_per_atom": 35, "magnetic_order": "none"}, "notes_on_the_results": {"notes": ["The remaining notes are on the crystal's structure and ground state.", "The crystal lies 35 meV per atom above another structure of this formula, one built by analogy with a form of BaNdInO₄, in space group P2_1/c."]}, "run_times": {"this_property": ["Our DFT code, r²SCAN single point with Bader charges (28 atoms, 100 k-points): 18 s on 16 vCPUs (AMD EPYC)."]}}